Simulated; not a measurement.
{"material": "amorphous Ga₀.₆Sr₀.₄O₁.₃ on 4H-SiC", "family": "amorphous insulators on GaN and silicon carbide", "design": {"channel": "4H-SiC", "host": "Ga", "guest": "Sr", "share": 0.4, "nitrogen": 0}, "what": "one cell of amorphous Ga₀.₆Sr₀.₄O₁.₃", "formula": "Ga30Sr20O65", "method": "Quenched from the melt with the learned potential PET-MAD, which also gave the vibrations, and relaxed with its cell in r²SCAN (our DFT code). The gap with vibrations is from one snapshot, so its difference from the gap at rest is noisy. A gap is at Γ. It passes over one filled level for every 20 anions, and up to as many empty ones that are spread over fewer than ten atoms. The optical permittivity is from r²SCAN in VASP.", "check_against_measurements": {"summary": "Barriers for holes were compared with 18 photoemission values from three groups, mostly of simple oxides on GaN. A change of insulator within one group's values was 0.63 eV off, against 1.03 eV for predicting no change, but among the metal oxides alone it was hardly better than predicting no change. Barriers for electrons failed the same check (1.6 eV off, no better than no change), and oxynitrides, the interface's own dipole and the other properties are unchecked.", "properties": {"barrier for holes": {"bar": "missed, with an error in a change of 0.63 eV, where 0.5 was allowed and predicting no change gives 1.03", "least_change_taken_as_resolved": "0.65 eV"}}, "failed": {"barrier for electrons": "an error in a change of 1.63 eV, against a bar of 0.50 and 1.60 for predicting no change"}}, "known_limit": "Against 12 measured cases on GaN and SiC, ten of this method's conduction edges were within about 0.8 eV, as often high as low. MgO's was about 3 eV too low, and that of an oxide of Al and Ti 1.5 eV too high. So a change in the barrier for electrons between insulators was no better than predicting none.", "caveats": ["By our own rule, a cell is partly crystallised if its cations' strongest Bragg peak is over half a perfect crystal's. Glassy ones have 0.15 to 0.4 of it, and some lie between.", "The hybrid's gaps of these glasses can miss those of real films by about 2 eV either way. Silica's is 9.9 eV against a measured 8.9 (Afanas'ev and Stesmans, 2000), and MgO's barriers on GaN are 2.3 eV for holes and 0.1 for electrons, against a measured 1.2 and 2.8 (Supardan and colleagues, 2019)."], "quench_ps": 13.8, "partly_crystallised": false, "density_g_cm3": 4.716, "optical_permittivity_zz": 3.199, "gap_ev": {"r2scan": 3.112, "hse06": 4.194, "dielectric_dependent_pbe0": 5.527, "dielectric_dependent_pbe0_with_vibrations": 5.295}, "cations": {"Ga": {"anions_around": 4.1, "median_bond_angstrom": 1.859}, "Sr": {"anions_around": 6.05, "median_bond_angstrom": 2.559}}, "largest_force_left_ev_angstrom": 0.056, "structure_from_learned_potential": {"lattice_angstrom": [[12.047, 0.0, 0.0], [0.0, 12.047, 0.0], [0.0, 0.0, 12.047]], "sites_fractional": [["Sr", 0.3884, 0.4967, 0.7294], ["Ga", 0.0346, 0.4224, 0.3785], ["Ga", 0.9119, 0.5825, 0.007], ["Ga", 0.1863, 0.9994, 0.341], ["Ga", 0.7071, 0.786, 0.3544], ["O", 0.6463, 0.1776, 0.3509], ["O", 0.4413, 0.4359, 0.9298], ["O", 0.8372, 0.709, 0.7323], ["Ga", 0.2855, 0.5098, 0.2382], ["Sr", 0.0856, 0.2184, 0.6724], ["O", 0.0055, 0.4757, 0.8963], ["O", 0.0848, 0.8874, 0.3596], ["Ga", 0.0857, 0.4202, 0.114], ["O", 0.5229, 0.0873, 0.9071], ["O", 0.8272, 0.2268, 0.963], ["O", 0.1128, 0.3984, 0.5086], ["O", 0.6409, 0.8299, 0.0551], ["O", 0.6319, 0.9072, 0.3031], ["O", 0.2684, 0.5914, 0.5942], ["Ga", 0.7874, 0.2603, 0.7253], ["O", 0.1492, 0.4236, 0.2581], ["Ga", 0.9796, 0.683, 0.7791], ["Ga", 0.0674, 0.8949, 0.6382], ["Ga", 0.6752, 0.1804, 0.2063], ["Sr", 0.1604, 0.6662, 0.0147], ["Sr", 0.8826, 0.885, 0.0943], ["Sr", 0.4864, 0.0429, 0.3606], ["O", 0.1402, 0.9912, 0.9612], ["O", 0.3382, 0.2071, 0.0054], ["Ga", 0.9837, 0.1586, 0.3262], ["O", 0.3123, 0.9807, 0.4285], ["Sr", 0.1538, 0.1585, 0.0781], ["Ga", 0.4658, 0.1292, 0.0406], ["O", 0.9267, 0.3, 0.7692], ["O", 0.8192, 0.4631, 0.9937], ["O", 0.0663, 0.8184, 0.1126], ["O", 0.3544, 0.5928, 0.094], ["Sr", 0.2833, 0.7478, 0.7324], ["O", 0.7273, 0.3235, 0.5903], ["Sr", 0.8094, 0.907, 0.706], ["O", 0.4905, 0.3437, 0.6405], ["Ga", 0.9087, 0.3554, 0.9153], ["O", 0.1876, 0.3932, 0.7263], ["Ga", 0.3491, 0.7262, 0.1748], ["Ga", 0.5255, 0.8944, 0.6447], ["O", 0.2042, 0.8687, 0.5855], ["O", 0.9068, 0.0625, 0.4199], ["O", 0.9467, 0.5453, 0.3768], ["O", 0.6091, 0.5599, 0.6808], ["Ga", 0.5246, 0.5782, 0.3101], ["Ga", 0.182, 0.9091, 0.089], ["O", 0.7162, 0.0554, 0.1234], ["O", 0.8257, 0.676, 0.1026], ["O", 0.6692, 0.6592, 0.2656], ["O", 0.945, 0.8564, 0.5557], ["O", 0.4508, 0.6856, 0.8626], ["Ga", 0.2946, 0.9945, 0.584], ["Sr", 0.7355, 0.1158, 0.5105], ["O", 0.8884, 0.9447, 0.901], ["O", 0.5824, 0.5541, 0.4511], ["O", 0.0147, 0.5519, 0.1225], ["O", 0.7013, 0.7529, 0.5052], ["O", 0.3071, 0.8194, 0.0604], ["O", 0.8585, 0.8163, 0.3299], ["O", 0.4298, 0.2485, 0.3501], ["Sr", 0.3197, 0.7113, 0.4432], ["Sr", 0.7253, 0.068, 0.9093], ["O", 0.4773, 0.0056, 0.1323], ["Ga", 0.8842, 0.2188, 0.1052], ["Ga", 0.146, 0.5052, 0.6179], ["Ga", 0.6256, 0.405, 0.6807], ["O", 0.0729, 0.8145, 0.774], ["O", 0.9769, 0.6927, 0.9286], ["O", 0.005, 0.3058, 0.0576], ["Sr", 0.4668, 0.8863, 0.9251], ["O", 0.4565, 0.7211, 0.2788], ["O", 0.5788, 0.4407, 0.2462], ["Ga", 0.1484, 0.4648, 0.8554], ["Sr", 0.4668, 0.1491, 0.7158], ["Ga", 0.3405, 0.3591, 0.0132], ["Sr", 0.2648, 0.2705, 0.446], ["O", 0.6813, 0.3426, 0.8081], ["O", 0.3462, 0.3813, 0.1637], ["O", 0.2756, 0.1426, 0.6122], ["Sr", 0.6438, 0.3788, 0.0016], ["O", 0.7593, 0.1123, 0.7127], ["O", 0.5574, 0.018, 0.5595], ["O", 0.2296, 0.5907, 0.845], ["O", 0.77, 0.2934, 0.1725], ["O", 0.3876, 0.9446, 0.7047], ["O", 0.9486, 0.3068, 0.3317], ["O", 0.0316, 0.5961, 0.6621], ["Ga", 0.4519, 0.5865, 0.9766], ["Ga", 0.9447, 0.9155, 0.4117], ["Ga", 0.6145, 0.9423, 0.1568], ["Sr", 0.8046, 0.4815, 0.2372], ["O", 0.223, 0.0107, 0.1928], ["O", 0.3825, 0.5119, 0.3532], ["O", 0.2265, 0.6598, 0.2506], ["O", 0.1308, 0.1418, 0.3674], ["O", 0.5455, 0.2361, 0.1256], ["O", 0.6017, 0.59, 0.0222], ["O", 0.9619, 0.1104, 0.1785], ["Ga", 0.0338, 0.9485, 0.8598], ["Ga", 0.4713, 0.3297, 0.2312], ["O", 0.1948, 0.407, 0.9987], ["O", 0.6174, 0.8694, 0.7664], ["Ga", 0.6744, 0.6891, 0.1129], ["Sr", 0.6657, 0.6804, 0.8341], ["Ga", 0.589, 0.6586, 0.5577], ["Sr", 0.0276, 0.7024, 0.2691], ["Sr", 0.8756, 0.6479, 0.542], ["Sr", 0.5747, 0.3523, 0.4485], ["O", 0.4738, 0.7561, 0.5872], ["O", 0.041, 0.0233, 0.7204]]}, "structure_after_r2scan": {"lattice_angstrom": [[12.403, 0.105, -0.095], [0.105, 11.629, 0.154], [-0.095, 0.154, 11.926]], "sites_fractional": [["Sr", 0.387, 0.5034, 0.7388], ["Ga", 0.036, 0.4194, 0.3907], ["Ga", 0.9106, 0.5552, 0.0128], ["Ga", 0.1742, 0.9953, 0.341], ["Ga", 0.7121, 0.7909, 0.3587], ["O", 0.6739, 0.221, 0.3371], ["O", 0.447, 0.4425, 0.9383], ["O", 0.8387, 0.7093, 0.7361], ["Ga", 0.2899, 0.5108, 0.2512], ["Sr", 0.087, 0.2178, 0.6482], ["O", 0.0118, 0.4342, 0.9212], ["O", 0.0822, 0.8754, 0.3607], ["Ga", 0.0995, 0.4093, 0.133], ["O", 0.5383, 0.096, 0.8945], ["O", 0.8782, 0.2253, 0.9464], ["O", 0.1203, 0.3939, 0.5176], ["O", 0.6812, 0.8261, 0.0692], ["O", 0.6437, 0.9278, 0.3073], ["O", 0.2572, 0.5974, 0.6078], ["Ga", 0.7902, 0.2658, 0.6705], ["O", 0.1582, 0.4242, 0.281], ["Ga", 0.9752, 0.6794, 0.7879], ["Ga", 0.0623, 0.8885, 0.6372], ["Ga", 0.6939, 0.1955, 0.1918], ["Sr", 0.1511, 0.6667, 0.0213], ["Sr", 0.8806, 0.9151, 0.0978], ["Sr", 0.4623, 0.0209, 0.3394], ["O", 0.126, 0.9937, 0.9551], ["O", 0.3593, 0.2104, 0.9979], ["Ga", 0.9733, 0.1544, 0.3307], ["O", 0.3015, 0.9663, 0.4249], ["Sr", 0.1785, 0.165, 0.0446], ["Ga", 0.4879, 0.1355, 0.0302], ["O", 0.9215, 0.3126, 0.7205], ["O", 0.8094, 0.4865, 0.917], ["O", 0.0546, 0.8228, 0.1147], ["O", 0.36, 0.5956, 0.1029], ["Sr", 0.2702, 0.7528, 0.7511], ["O", 0.7283, 0.3781, 0.5738], ["Sr", 0.8059, 0.9063, 0.688], ["O", 0.4998, 0.3553, 0.6557], ["Ga", 0.8921, 0.3627, 0.8627], ["O", 0.1885, 0.3811, 0.7392], ["Ga", 0.3414, 0.7338, 0.1778], ["Ga", 0.5169, 0.8973, 0.6415], ["O", 0.1996, 0.8714, 0.5939], ["O", 0.9034, 0.0525, 0.4286], ["O", 0.9455, 0.543, 0.3943], ["O", 0.6153, 0.5756, 0.6964], ["Ga", 0.5184, 0.5897, 0.3205], ["Ga", 0.1677, 0.9128, 0.0903], ["O", 0.7129, 0.0682, 0.1038], ["O", 0.8162, 0.5993, 0.1281], ["O", 0.6595, 0.6681, 0.2775], ["O", 0.9486, 0.8351, 0.5557], ["O", 0.4398, 0.6943, 0.8643], ["Ga", 0.2924, 0.9948, 0.5815], ["Sr", 0.7128, 0.0713, 0.465], ["O", 0.879, 0.951, 0.8895], ["O", 0.5822, 0.5602, 0.4606], ["O", 0.0237, 0.5409, 0.1235], ["O", 0.7043, 0.7639, 0.513], ["O", 0.2928, 0.8265, 0.0596], ["O", 0.8555, 0.8169, 0.3215], ["O", 0.4391, 0.231, 0.348], ["Sr", 0.306, 0.7229, 0.4521], ["Sr", 0.7354, 0.1016, 0.8792], ["O", 0.4903, 0.9986, 0.1172], ["Ga", 0.9051, 0.2264, 0.0973], ["Ga", 0.145, 0.501, 0.6313], ["Ga", 0.6317, 0.418, 0.6892], ["O", 0.0675, 0.8099, 0.7813], ["O", 0.9678, 0.6779, 0.9389], ["O", 0.0413, 0.2719, 0.131], ["Sr", 0.4738, 0.8945, 0.9129], ["O", 0.4454, 0.7367, 0.2866], ["O", 0.5721, 0.4491, 0.2549], ["Ga", 0.1466, 0.4508, 0.868], ["Sr", 0.4589, 0.1558, 0.7072], ["Ga", 0.35, 0.3657, 0.0237], ["Sr", 0.2624, 0.2711, 0.4194], ["O", 0.7002, 0.3203, 0.7965], ["O", 0.3488, 0.3755, 0.1778], ["O", 0.2766, 0.1486, 0.599], ["Sr", 0.6529, 0.3978, 0.9933], ["O", 0.7563, 0.1166, 0.6623], ["O", 0.5328, 0.022, 0.5449], ["O", 0.2202, 0.5836, 0.857], ["O", 0.783, 0.3107, 0.1391], ["O", 0.3843, 0.9458, 0.7084], ["O", 0.9412, 0.3064, 0.3554], ["O", 0.0238, 0.5765, 0.6817], ["Ga", 0.4526, 0.597, 0.9844], ["Ga", 0.9459, 0.9031, 0.4128], ["Ga", 0.629, 0.9462, 0.1522], ["Sr", 0.7869, 0.4482, 0.2929], ["O", 0.2127, 0.0182, 0.1922], ["O", 0.3848, 0.5137, 0.3684], ["O", 0.2238, 0.6611, 0.2513], ["O", 0.1167, 0.1363, 0.3799], ["O", 0.5567, 0.2467, 0.1191], ["O", 0.5984, 0.601, 0.0254], ["O", 0.9218, 0.0992, 0.1938], ["Ga", 0.0206, 0.9528, 0.8543], ["Ga", 0.4822, 0.3257, 0.2336], ["O", 0.2022, 0.3923, 0.0122], ["O", 0.6164, 0.8725, 0.7575], ["Ga", 0.6862, 0.6745, 0.1258], ["Sr", 0.6863, 0.6862, 0.8487], ["Ga", 0.5908, 0.6688, 0.5647], ["Sr", 0.0193, 0.6904, 0.2706], ["Sr", 0.8596, 0.6086, 0.5647], ["Sr", 0.5597, 0.3543, 0.4595], ["O", 0.47, 0.76, 0.5798], ["O", 0.0316, 0.0239, 0.7107]]}, "run_times": ["r²SCAN and HSE06 on the channel's crystal in our DFT code (8 atoms): 8 s on 16 vCPUs (Intel Xeon).", "melt, quench and vibrations of the glass with PET-MAD, 6 runs (115 atoms): 1,985 to 2,246 s each on 4 vCPUs (AMD EPYC).", "r²SCAN relaxation of the glass in our DFT code, 6 runs (115 atoms): 296 to 980 s each on 16 vCPUs (AMD EPYC, Intel Xeon).", "levels of the glass in our DFT code, once with HSE06 and twice with dielectric-dependent PBE0, 6 runs (115 atoms): 406 to 691 s each on 16 vCPUs (AMD EPYC, Intel Xeon).", "melt and quench of the insulator on the channel with PET-MAD, 10 runs (288 atoms): 1,038 to 6,557 s each on 16 vCPUs (AMD EPYC).", "r²SCAN relaxation of the stack in our DFT code, 10 runs (384 atoms): 240 to 430 s each on 16 vCPUs (AMD EPYC)."]}